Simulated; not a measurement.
{"series": "Wet etching by HF, with 2 further water molecules: Si–OSiH₃, with OH or CH₃ on the centre", "what_changes": "the number of CH₃ groups on the centre", "about": "These values are gathered from the members' own records, and the series may have further members that aren't given here. A pair of members is compared in the methods that have both. The methods disagree on it if two put it in opposite orders, each by more than any stated margin, and it's otherwise too close to tell if one is within that margin. Signs are counted likewise. A percentage is null where the mean size is within the margin. Agreement between methods doesn't show that they're right.", "quantities": [{"quantity": "the free-energy barrier at 25 °C, in kJ/mol, as the largest rise from the separate reactants, their complex or an intermediate", "methods_and_checks": ["Each cluster is a free molecule, whose name gives the bond that breaks after a dash, or as atoms 1 and 2 of its SMILES, and one step's rate isn't a film's etch rate. The functionals' values are def2-TZVPD single points by PySCF 2.15.1, in SMD water unless another continuum is named, on B3LYP-D4's structures, which a learned potential proposed, and with B3LYP-D4's vibrations. Any CCSD(T) is Psi4 1.11's DLPNO, with MP2's correction to the basis limit and ωB97M-V's solvation. The separate reactants are the cluster alone, and the etchant with its waters, each at 1 mol/L but for water, which is pure. Every method's barrier is along the path whose top is the lowest found by ωB97M-V, though it may start from a minimum beside that path, and every method's highest free energy is on that same path, which needn't be the lowest by the other methods. These calculations missed their check against measurements. ωB97M-V's barriers are 13 kJ/mol (17%) off on average for molecules in water, and order 49 of 53 clearly different pairs rightly, but its differences are about as far off as the measured ones are large. Against films' etch rates it's 27 kJ/mol (30%) off for Si, Ge and their compounds, and 44 (54%) too low for metals' oxides. It orders only 24 of 35 clear pairs of films rightly, and wrongly makes nitride faster than silica in dilute HF, and Ge slower than Si in H₂O₂."], "members": [{"member": "Si(OH)₃–OSiH₃", "note": "Associative.", "ωB97M-V": 62.0, "PBE0-D3(BJ)": 63.3, "r²SCAN-D4": 52.0, "LC-ωPBE-D3(BJ)": 67.0, "CCSD(T)": 72.3, "ωB97M-V in C-PCM": 72.8}, {"member": "Si(CH₃)(OH)₂–OSiH₃", "note": "Associative.", "ωB97M-V": 69.6, "PBE0-D3(BJ)": 69.1, "r²SCAN-D4": 56.8, "LC-ωPBE-D3(BJ)": 73.4, "CCSD(T)": 79.6, "ωB97M-V in C-PCM": 81.2}], "agreement": {"margin": 4.0, "all methods": {"on_each_member's_sign": {"agree": 2, "disagree": 0}, "on_each_pair's_order": {"agree": 1, "disagree": 0}}, "PBE0-D3(BJ) against ωB97M-V": {"on_each_member's_sign": {"agree": 2, "disagree": 0}, "on_each_pair's_order": {"agree": 1, "disagree": 0}, "mean_difference": 0.4, "mean_absolute_difference_as_percent_of_the_mean_size": 1.4, "mean_absolute_difference_in_changes_between_members_as_percent_of_their_mean_size": 23.7}, "r²SCAN-D4 against ωB97M-V": {"on_each_member's_sign": {"agree": 2, "disagree": 0}, "on_each_pair's_order": {"agree": 1, "disagree": 0}, "mean_difference": -11.4, "mean_absolute_difference_as_percent_of_the_mean_size": 17.3, "mean_absolute_difference_in_changes_between_members_as_percent_of_their_mean_size": 36.8}, "LC-ωPBE-D3(BJ) against ωB97M-V": {"on_each_member's_sign": {"agree": 2, "disagree": 0}, "on_each_pair's_order": {"agree": 1, "disagree": 0}, "mean_difference": 4.4, "mean_absolute_difference_as_percent_of_the_mean_size": 6.7, "mean_absolute_difference_in_changes_between_members_as_percent_of_their_mean_size": 15.8}, "CCSD(T) against ωB97M-V": {"on_each_member's_sign": {"agree": 2, "disagree": 0}, "on_each_pair's_order": {"agree": 1, "disagree": 0}, "mean_difference": 10.1, "mean_absolute_difference_as_percent_of_the_mean_size": 15.4, "mean_absolute_difference_in_changes_between_members_as_percent_of_their_mean_size": 3.9}, "ωB97M-V in C-PCM against ωB97M-V": {"on_each_member's_sign": {"agree": 2, "disagree": 0}, "on_each_pair's_order": {"agree": 1, "disagree": 0}, "mean_difference": 11.2, "mean_absolute_difference_as_percent_of_the_mean_size": 17.0, "mean_absolute_difference_in_changes_between_members_as_percent_of_their_mean_size": 10.5}}}, {"quantity": "the path's highest free energy above the separate reactants at 25 °C, in kJ/mol", "methods_and_checks": ["Each cluster is a free molecule, whose name gives the bond that breaks after a dash, or as atoms 1 and 2 of its SMILES, and one step's rate isn't a film's etch rate. The functionals' values are def2-TZVPD single points by PySCF 2.15.1, in SMD water unless another continuum is named, on B3LYP-D4's structures, which a learned potential proposed, and with B3LYP-D4's vibrations. Any CCSD(T) is Psi4 1.11's DLPNO, with MP2's correction to the basis limit and ωB97M-V's solvation. The separate reactants are the cluster alone, and the etchant with its waters, each at 1 mol/L but for water, which is pure. Every method's barrier is along the path whose top is the lowest found by ωB97M-V, though it may start from a minimum beside that path, and every method's highest free energy is on that same path, which needn't be the lowest by the other methods. These calculations missed their check against measurements. ωB97M-V's barriers are 13 kJ/mol (17%) off on average for molecules in water, and order 49 of 53 clearly different pairs rightly, but its differences are about as far off as the measured ones are large. Against films' etch rates it's 27 kJ/mol (30%) off for Si, Ge and their compounds, and 44 (54%) too low for metals' oxides. It orders only 24 of 35 clear pairs of films rightly, and wrongly makes nitride faster than silica in dilute HF, and Ge slower than Si in H₂O₂."], "members": [{"member": "Si(OH)₃–OSiH₃", "ωB97M-V": 62.0, "PBE0-D3(BJ)": 63.3, "r²SCAN-D4": 52.0, "LC-ωPBE-D3(BJ)": 67.0, "CCSD(T)": 72.3, "ωB97M-V in C-PCM": 72.8}, {"member": "Si(CH₃)(OH)₂–OSiH₃", "ωB97M-V": 69.6, "PBE0-D3(BJ)": 69.1, "r²SCAN-D4": 56.8, "LC-ωPBE-D3(BJ)": 73.4, "CCSD(T)": 79.6, "ωB97M-V in C-PCM": 81.2}], "agreement": {"margin": 4.0, "all methods": {"on_each_member's_sign": {"agree": 2, "disagree": 0}, "on_each_pair's_order": {"agree": 1, "disagree": 0}}, "PBE0-D3(BJ) against ωB97M-V": {"on_each_member's_sign": {"agree": 2, "disagree": 0}, "on_each_pair's_order": {"agree": 1, "disagree": 0}, "mean_difference": 0.4, "mean_absolute_difference_as_percent_of_the_mean_size": 1.4, "mean_absolute_difference_in_changes_between_members_as_percent_of_their_mean_size": 23.7}, "r²SCAN-D4 against ωB97M-V": {"on_each_member's_sign": {"agree": 2, "disagree": 0}, "on_each_pair's_order": {"agree": 1, "disagree": 0}, "mean_difference": -11.4, "mean_absolute_difference_as_percent_of_the_mean_size": 17.3, "mean_absolute_difference_in_changes_between_members_as_percent_of_their_mean_size": 36.8}, "LC-ωPBE-D3(BJ) against ωB97M-V": {"on_each_member's_sign": {"agree": 2, "disagree": 0}, "on_each_pair's_order": {"agree": 1, "disagree": 0}, "mean_difference": 4.4, "mean_absolute_difference_as_percent_of_the_mean_size": 6.7, "mean_absolute_difference_in_changes_between_members_as_percent_of_their_mean_size": 15.8}, "CCSD(T) against ωB97M-V": {"on_each_member's_sign": {"agree": 2, "disagree": 0}, "on_each_pair's_order": {"agree": 1, "disagree": 0}, "mean_difference": 10.1, "mean_absolute_difference_as_percent_of_the_mean_size": 15.4, "mean_absolute_difference_in_changes_between_members_as_percent_of_their_mean_size": 3.9}, "ωB97M-V in C-PCM against ωB97M-V": {"on_each_member's_sign": {"agree": 2, "disagree": 0}, "on_each_pair's_order": {"agree": 1, "disagree": 0}, "mean_difference": 11.2, "mean_absolute_difference_as_percent_of_the_mean_size": 17.0, "mean_absolute_difference_in_changes_between_members_as_percent_of_their_mean_size": 10.5}}}, {"quantity": "the free energy of the whole reaction with the neutral reagent, between separate molecules with no explicit water at 25 °C, in kJ/mol", "methods_and_checks": ["Each cluster is a free molecule, whose name gives the bond that breaks after a dash, or as atoms 1 and 2 of its SMILES, and one step's rate isn't a film's etch rate. The functionals' values are def2-TZVPD single points by PySCF 2.15.1, in SMD water unless another continuum is named, on B3LYP-D4's structures, which a learned potential proposed, and with B3LYP-D4's vibrations. Any CCSD(T) is Psi4 1.11's DLPNO, with MP2's correction to the basis limit and ωB97M-V's solvation. The separate reactants are the cluster alone, and the etchant with its waters, each at 1 mol/L but for water, which is pure.", "Against eight measured equilibria, ωB97M-V's net reactions are 28 kJ/mol (109%) too favourable for the four in which HF replaces a borate's OH, and 6 (47%) off on average for the rest.", "Against the NBS tables (Wagman et al., J. Phys. Chem. Ref. Data 11, Suppl. 2, 1982), ωB97M-V in SMD hydrates a lone HF 14 kJ/mol (43%) too weakly, and a water 4 kJ/mol (16%) too strongly, which by itself makes the side with HF too high."], "members": [{"member": "Si(OH)₃–OSiH₃", "ωB97M-V": -29.5, "PBE0-D3(BJ)": -27.8, "r²SCAN-D4": -32.4, "LC-ωPBE-D3(BJ)": -26.5, "CCSD(T)": -28.0, "ωB97M-V in C-PCM": -26.4}, {"member": "Si(CH₃)(OH)₂–OSiH₃", "ωB97M-V": -34.7, "PBE0-D3(BJ)": -32.7, "r²SCAN-D4": -36.9, "LC-ωPBE-D3(BJ)": -32.0, "CCSD(T)": -32.4, "ωB97M-V in C-PCM": -31.3}], "agreement": {"margin": 4.0, "all methods": {"on_each_member's_sign": {"agree": 2, "disagree": 0}, "on_each_pair's_order": {"agree": 1, "disagree": 0}}, "PBE0-D3(BJ) against ωB97M-V": {"on_each_member's_sign": {"agree": 2, "disagree": 0}, "on_each_pair's_order": {"agree": 1, "disagree": 0}, "mean_difference": 1.85, "mean_absolute_difference_as_percent_of_the_mean_size": 5.8, "mean_absolute_difference_in_changes_between_members_as_percent_of_their_mean_size": 5.8}, "r²SCAN-D4 against ωB97M-V": {"on_each_member's_sign": {"agree": 2, "disagree": 0}, "on_each_pair's_order": {"agree": 1, "disagree": 0}, "mean_difference": -2.55, "mean_absolute_difference_as_percent_of_the_mean_size": 7.9, "mean_absolute_difference_in_changes_between_members_as_percent_of_their_mean_size": 13.5}, "LC-ωPBE-D3(BJ) against ωB97M-V": {"on_each_member's_sign": {"agree": 2, "disagree": 0}, "on_each_pair's_order": {"agree": 1, "disagree": 0}, "mean_difference": 2.85, "mean_absolute_difference_as_percent_of_the_mean_size": 8.9, "mean_absolute_difference_in_changes_between_members_as_percent_of_their_mean_size": 5.8}, "CCSD(T) against ωB97M-V": {"on_each_member's_sign": {"agree": 2, "disagree": 0}, "on_each_pair's_order": {"agree": 1, "disagree": 0}, "mean_difference": 1.9, "mean_absolute_difference_as_percent_of_the_mean_size": 5.9, "mean_absolute_difference_in_changes_between_members_as_percent_of_their_mean_size": 15.4}, "ωB97M-V in C-PCM against ωB97M-V": {"on_each_member's_sign": {"agree": 2, "disagree": 0}, "on_each_pair's_order": {"agree": 1, "disagree": 0}, "mean_difference": 3.25, "mean_absolute_difference_as_percent_of_the_mean_size": 10.1, "mean_absolute_difference_in_changes_between_members_as_percent_of_their_mean_size": 5.8}}}]}